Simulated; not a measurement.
{"formula": "TbCu4Al8", "space_group": "I4/mmm", "property": "surface energy and work function", "of": {"face": "(1 0 1)", "terminations": ["half a plane of Al, with Al at 0.30 Å and Cu2Al2 at 0.97 Å beneath it as cut", "half a plane of Al, with TbCu2Al2 at 1.23 Å beneath it as cut"]}, "method": {"name": "r²SCAN on a slab", "program": "our DFT code", "known_error": "In our r²SCAN tests, work functions were 0.2 eV too low on average and up to 0.7 (37 faces of 16 crystals), and five elements' mean surface energies within 21% of measurement; compounds' are untested."}, "notes": ["The surface stress is rough: in our test on one face of a metal, it went from 0.8 to 1.9 N/m with the mesh and the thickness.", "The cut leaves half of one plane on each side, and a face that ends in a whole plane can have very different values.", "The cut breaks 22.6 Al–Al (2.71 to 3.16 Å), 18.1 Cu–Al (2.54 to 2.67 Å), 11.3 Tb–Al (3.04 to 3.19 Å), 4.5 Cu–Cu (2.55 Å) and 4.5 Tb–Cu (3.34 Å) bonds per nm², for the two new faces together.", "The slab's two sides differ, so its energy and stress are their means, and any pair of numbers is in the order of the terminations.", "The slab is bare and stoichiometric. A learned potential (PET-OMat) chose its cut and starting positions, from which r²SCAN relaxed it, with its middle held. A reconstruction may have been missed, and no other thickness was tried.", "The remaining notes are on the crystal's structure and ground state.", "Tb is calculated as trivalent, with its 4f electrons held in the core, so their moment and levels are left out. Its PAW file is pslibrary's, regenerated with an added f projector that was set by agreement with VASP."], "values": {"mean_surface_energy_J_per_m2": 1.29, "work_function_eV": [4.32, 4.12], "mean_tensile_surface_stress_averaged_over_directions_N_per_m": 1.8, "outer_atoms_move_out_from_slab_middle_A": [{"Al": -0.08}, {"Al": -0.1}]}, "structure": {"cell": {"a": 8.741, "c": 5.095}, "sites": [["Tb", "2a", 0, 0, 0], ["Cu", "8f", 0.25, 0.25, 0.25], ["Al", "8i", 0.3483, 0, 0], ["Al", "8j", 0.2806, 0.5, 0]], "relaxed_in": "r²SCAN", "starting_structure": "a calculated one from the Materials Project", "slab": {"atoms": 78, "thickness_A": 13.2, "surface_cell": {"a": 6.69, "b": 13.37, "gamma": 98.3}}}, "ground_state": {"method": "r²SCAN", "program": "our DFT code", "energy_above_hull_meV_per_atom": 0, "magnetic_order_without_4f_moments": "none"}, "notes_on_the_results": {"notes": ["Another cut of this face gives 1.25 J/m², as the mean of its two sides."]}, "run_times": {"this_property": ["The learned potential PET-OMat, first guess at the structure, which DFT may not use (13 atoms): 11 s on 4 vCPUs (Intel Xeon).", "The learned potential PET-OMat, screening and relaxations of candidate slabs, 3 runs (at most 112 atoms): from 47 s (1 face) to 5.8 min (12 faces) on 16 vCPUs, summing to 7.7 min.", "Our DFT code, r²SCAN relaxation in a fixed cell (39 atoms, 40 k-points, cell with vacuum, 4 steps): 3.9 min on 4 vCPUs (Intel Xeon Platinum 8259CL).", "Our DFT code, r²SCAN relaxation in a fixed cell, 2 runs (cell with vacuum): 74 s (39 atoms, 36 k-points, 4 steps) and 2.4 min (78 atoms, 20 k-points, 6 steps) on 16 vCPUs (AMD EPYC).", "Our DFT code, r²SCAN single point, 4 runs: from 42 s (13 atoms, 1,215 k-points) to 6.9 min (39 atoms, 81 k-points, cell with vacuum) on 4 vCPUs, summing to 13 min.", "Our DFT code, r²SCAN single point, 2 runs: 72 s (26 atoms, 630 k-points) and 2.0 min (78 atoms, 42 k-points, cell with vacuum) on 16 vCPUs (AMD EPYC).", "Our DFT code, r²SCAN relaxation in a fixed cell, 4 runs (cell with vacuum): from 19 s (26 atoms, 64 k-points, 4 steps) to 3.5 min (78 atoms, 18 k-points, 5 steps) on 16 vCPUs, summing to 6.4 min.", "Our DFT code, r²SCAN single point, 8 runs: from 14 s (13 atoms, 11×11×11 k-mesh) to 8.5 min (78 atoms, 45 k-points, cell with vacuum) on 16 vCPUs, summing to 19 min.", "Together these used 12 vCPU-hours.", "These runs were for 7 cuts of its faces together."]}}